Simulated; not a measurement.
{"formula": "Pb2TeO5", "space_group": "C2/c", "property": "Seebeck coefficient against doping and temperature", "of": {"carriers": "electrons"}, "method": {"name": "Boltzmann equation at a constant relaxation time, on HSE06's bands with spin–orbit coupling, as our own script fitted them to its levels and r²SCAN's", "program": "The DFT code and BoltzTraP2 26.3.1", "known_error": "In our only tests with gaps over 1 eV in r²SCAN, on three oxides and TiCoSb, whose gaps reach 2.2 eV, it fell short of all 14 measured coefficients, typically by a third."}, "notes": ["BoltzTraP2 interpolated the bands from 330 k-points that symmetry leaves distinct, and misses further points near the edges by about 2 meV.", "Each mass is that of one parabolic band with as many electrons and the same conductivity or Seebeck coefficient.", "The values without an axis are for grains of all orientations side by side. In so low a symmetry the axes are the conductivity's principal ones, which are found anew at each doping and temperature.", "While one sign of carrier conducts, the coefficient depends on how the relaxation time changes with energy, and not on its length. The second set of values has scattering in proportion to the density of states, which in doped crystals missed measurements by more, nearly always falling short, and sometimes had the wrong sign.", "The highest power factor is sought among the dopings of 10¹⁷ to 10²¹ per cm³ that give the coefficient the carriers' own sign, and leave the Fermi level within 0.5 eV of the gap.", "Doping only moves the Fermi level in the static crystal's bands, which is crude at 10²¹ per cm³. Phonon drag and polarons are left out, and whether the crystal can be so doped or so heated isn't calculated.", "The remaining notes are on the crystal's structure and ground state.", "The gap in r²SCAN is typically 20 to 30% too narrow, by our tests.", "With spin–orbit coupling a gap in r²SCAN is usually too narrow, so it needn't be nearer the real one than the gap without."], "structure": {"cell": {"a": 13.125, "b": 5.761, "c": 7.564, "beta": 123.87}, "sites": [["Pb", "8f", 0.1587, 0.4907, 0.0026], ["Te", "4a", 0, 0, 0], ["O", "4e", 0, 0.1247, 0.25], ["O", "8f", 0.0553, 0.2978, 0.6282], ["O", "8f", 0.165, 0.1102, 0.1304]], "relaxed_in": "r²SCAN", "starting_structure": "a measured one from the Crystallography Open Database"}, "values": {"net_doping_per_cm3": [1e+18, 1e+19, 1e+20, 1e+21], "seebeck_coefficient_microvolt_per_K": {"300 K": [-449, -256, -95, -36], "600 K": [-546, -349, -168, -69], "900 K": [-613, -416, -229, -100]}, "seebeck_coefficient_with_scattering_by_density_of_states_microvolt_per_K": {"300 K": [-395, -205, -57, 3], "600 K": [-483, -287, -105, 6], "900 K": [-536, -338, -148, -11]}, "seebeck_coefficient_by_axis_microvolt_per_K": {"best conducting": {"300 K": [-449, -255, -93, -46], "600 K": [-539, -342, -158, -82], "900 K": [-626, -429, -244, -112]}, "second": {"300 K": [-451, -257, -98, -17], "600 K": [-552, -356, -178, -48], "900 K": [-597, -400, -211, -81]}, "third": {"300 K": [-448, -254, -94, -39], "600 K": [-546, -350, -171, -72], "900 K": [-616, -419, -233, -99]}}, "conductivity_over_relaxation_time_1e18_per_ohm_m_s": {"300 K": [0.062, 0.61, 5.7, 32], "600 K": [0.055, 0.55, 5.1, 30], "900 K": [0.046, 0.46, 4.3, 29]}, "conductivity_over_relaxation_time_by_axis_1e18_per_ohm_m_s": {"best conducting": {"300 K": [0.075, 0.74, 6.9, 44], "600 K": [0.066, 0.65, 5.9, 42], "900 K": [0.054, 0.54, 5.1, 39]}, "second": {"300 K": [0.066, 0.66, 6.2, 28], "600 K": [0.061, 0.61, 5.8, 27], "900 K": [0.052, 0.52, 4.8, 26]}, "third": {"300 K": [0.043, 0.43, 3.9, 23], "600 K": [0.038, 0.38, 3.5, 22], "900 K": [0.033, 0.33, 3.1, 21]}}, "fermi_level_above_the_conduction_band_bottom_eV": {"300 K": [-0.07, -0.01, 0.1, 0.33], "600 K": [-0.2, -0.08, 0.07, 0.32], "900 K": [-0.36, -0.18, 0.02, 0.29]}, "conductivity_mass_in_electron_masses": {"300 K": [0.46, 0.46, 0.49, 0.89], "600 K": [0.51, 0.52, 0.55, 0.93], "900 K": [0.61, 0.61, 0.65, 0.98]}, "seebeck_mass_in_electron_masses": {"300 K": [0.71, 0.71, 0.73, 1.2], "600 K": [0.75, 0.75, 0.78, 1.2], "900 K": [0.84, 0.85, 0.88, 1.2]}, "highest_power_factor_over_relaxation_time_1e10_W_per_m_K2_s": {"300 K": 5.5, "600 K": 15, "900 K": 29}, "doping_at_that_power_factor_per_cm3": {"300 K": 5e+19, "600 K": 2e+20, "900 K": 7e+20}, "seebeck_coefficient_at_that_power_factor_microvolt_per_K": {"300 K": -136, "600 K": -130, "900 K": -117}, "gap_of_these_bands_eV": 3.23}, "ground_state": {"method": "r²SCAN", "program": "dft", "energy_above_hull_meV_per_atom": 0, "magnetic_order": "none"}, "notes_on_the_results": {"notes": ["The bands are r²SCAN's, corrected by a fit to HSE06's own levels at 52 k-points. Near the edges the fit misses a point that is left out of it by about 8 meV, on average.", "The bands have a gap of 3.23 eV, against a gap of 2.58 eV in r²SCAN with spin–orbit coupling.", "Within 0.3 eV of their bottom, the conduction bands have minima at a point near k = (0.99, 0.32, 0) (2 valleys) and at a point near k = (0.62, 0, 0.26) (2 valleys, 0.26 eV higher). Here k is in the reciprocal axes of the conventional cell. Near the valence band's top the fit misses one of HSE06's own levels by 30 meV. Valleys with a barrier of under 15 meV between them count as one."]}, "run_times": {"this_property": ["r²SCAN+SOC single point with band energies, 8 runs (16 atoms, 45 k-points): from 10 s (bands at 10 k-points) to 37 s (bands at 103 k-points) on 16 vCPUs (AMD EPYC), summing to 3.4 min.", "Gaussian-process model of a hybrid's correction to the bands, 4 runs: 2 s each on 4 vCPUs (Intel Xeon), summing to 8 s.", "HSE06+SOC single point with band energies, 4 runs (16 atoms, 3×3×3 k-mesh, light settings): from 63 s (bands at 9 k-points) to 75 s (bands at 12 k-points) on 32 vCPUs (AMD EPYC), summing to 4.7 min.", "BoltzTraP2, band interpolation and Boltzmann transport (16 atoms, 7 bands, 330 irreducible k-points): 5 s on 4 vCPUs (Intel Xeon).", "BoltzTraP2, band interpolation and search for valleys (16 atoms, 7 bands, 330 irreducible k-points): 3 s on 4 vCPUs (Intel Xeon).", "Together these used 3.4 vCPU-hours."]}}